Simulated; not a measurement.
{"formula": "La4MgAgZn2", "space_group": "R-3m", "property": "plasma frequency and Fermi velocity", "method": {"name": "r²SCAN", "program": "The DFT code and BoltzTraP2 26.3.1", "known_error": "In our tests on 28 metals, its plasma frequencies missed the measured ones by 13% in the median and were mostly too high, most of all in the magnets Fe and FeSn, at 1.7 and 2.6 times the measured."}, "notes": ["BoltzTraP2 interpolated the bands from 5538 irreducible k-points. The sums over the Fermi surface are at 300 K, without spin–orbit coupling. The plasma frequency is Drude's, unscreened. All electrons are taken to have one mean free path λ, which isn't calculated. Correlations that make electrons heavier are left out."], "structure": {"cell": {"a": 5.406, "c": 26.474}, "sites": [["La", "6c", 0, 0, 0.1281], ["La", "6c", 0, 0, 0.3792], ["Mg", "3a", 0, 0, 0], ["Ag", "3b", 0, 0, 0.5], ["Zn", "6c", 0, 0, 0.2579]], "relaxed_in": "r²SCAN", "starting_structure": "a calculated one from the Alexandria database"}, "values": {"plasma_frequency_eV": 2.94, "rms_fermi_velocity_1e5_m_per_s": 2.95, "resistivity_times_mean_free_path_1e-16_ohm_m2": 19.5, "lowest_plasma_frequency_eV": 2.89, "highest_plasma_frequency_eV": 2.96, "resistivity_times_mean_free_path_along_best_axis_1e-16_ohm_m2": 18.9, "resistivity_times_mean_free_path_along_worst_axis_1e-16_ohm_m2": 20.8}, "ground_state": {"method": "r²SCAN", "program": "dft", "energy_above_hull_meV_per_atom": 25, "magnetic_order": "none"}, "notes_on_the_results": {"notes": ["The plasma frequency is 2.96 eV in the ab plane and 2.89 along c, with a root mean square of 2.94. On their own k-mesh, these sums have 1.06 states per eV and atom at the Fermi level.", "The resistivity times λ is 18.9 × 10⁻¹⁶ Ω m² in the ab plane and 20.8 along c, with a harmonic mean of 19.5."]}, "run_times": {"this_property": ["r²SCAN single point with band energies (8 atoms, 242 k-points, bands at 48 k-points): 19 s on 4 vCPUs (AMD EPYC).", "r²SCAN single point with band energies, 12 runs (8 atoms, 242 k-points): from 10 s (bands at 98 k-points) to 66 s (bands at 1,794 k-points) on 16 vCPUs, summing to 6.6 min.", "BoltzTraP2, band interpolation and Boltzmann transport, 5 runs (8 atoms, 8 bands): from 4 s (48 irreducible k-points) to 20 s (1,794 irreducible k-points) on 4 vCPUs (AMD EPYC), summing to 41 s.", "BoltzTraP2, band interpolation and Boltzmann transport (8 atoms, 8 bands, 5,538 irreducible k-points): 2.2 min on 32 vCPUs (AMD EPYC).", "Together these used 3.0 vCPU-hours."]}}